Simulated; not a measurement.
{"formula": "Na2Sb2(C2O4)F6", "space_group": "C2/c", "property": "Bader charges", "method": {"name": "r²SCAN, with Bader's analysis of the density", "program": "our DFT code", "known_error": "In our tests on over 100 crystals, our DFT code's and VASP's mean charges of an element differed by 0.01 e in the median, and by about 0.3 e at most, in perchlorates, where our DFT code's match a calculation with all the electrons."}, "notes": ["A Bader charge is not an oxidation state: in a salt it's usually smaller, and in an alloy it also counts how the atoms share the space.", "Our own script averages the atoms' charges, and gives any maximum of the density on a bond between two like atoms of a non-metal or metalloid to those atoms.", "The values leave out spin–orbit coupling.", "The remaining notes are on the crystal's structure and ground state.", "The gap in r²SCAN is typically 20 to 30% too narrow, by our tests."], "values": {"mean_charges_e": {"Na": 0.91, "Sb": 2.19, "C": 1.75, "O": -1.26, "F": -0.77}, "mean_basin_volumes_Å3": {"Na": 8.4, "Sb": 18.4, "C": 5.2, "O": 16.0, "F": 15.6}}, "structure": {"cell": {"a": 17.191, "b": 6.349, "c": 8.217, "beta": 97.93}, "sites": [["Na", "8f", 0.2094, 0.1151, 0.3225], ["Sb", "8f", 0.1055, 0.3772, 0.8901], ["C", "8f", 0.0322, 0.0729, 0.4719], ["O", "8f", 0.0288, 0.2641, 0.5045], ["O", "8f", 0.0833, 0.0131, 0.897], ["F", "8f", 0.1335, 0.3079, 0.1223], ["F", "8f", 0.1925, 0.411, 0.4564], ["F", "8f", 0.1966, 0.2338, 0.8116]], "relaxed_in": "r²SCAN", "starting_structure": "a measured one from the Crystallography Open Database"}, "ground_state": {"method": "r²SCAN", "program": "our DFT code", "energy_above_hull_meV_per_atom": 29, "magnetic_order": "none"}, "run_times": {"this_property": ["Our DFT code, r²SCAN single point with Bader charges (32 atoms, 100 k-points): 19 s on 16 vCPUs (AMD EPYC)."]}}